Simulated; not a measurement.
{"series": "on α-cristobalite SiO₂(101) with 4.9 single silanols per nm²: first AlMe₃ monomer binds at O–H and loses Me as CH₄; then H₂O replaces the grafted group's Me with OH, releasing CH₄ (twice); and in this step a precursor of Si binds at the grafted group's O–H and loses NMe₂ as HNMe₂", "what_changes": "the rest of the precursor", "about": "These values are gathered from the members' own records, and the series may have further members that aren't given here. A pair of members is compared in the methods that have both. The methods disagree on it if two put it in opposite orders, each by more than any stated margin, and it's otherwise too close to tell if one is within that margin. Signs are counted likewise. A percentage is null where the mean size is within the margin. Agreement between methods doesn't show that they're right.", "quantities": [{"quantity": "the adsorption energy, in eV", "methods_and_checks": [{"for": ["SiH(NMe₂)₃"], "about": "Plane-wave PAW DFT on slabs in VASP 6.6.1, with no zero-point terms. A learned potential proposed the structures, r²SCAN+rVV10 converged them, and any other method is a single point on those. This sort of step missed our check against measurements. Against 4 measured apparent activation energies, of silanes with silica's OH and of water with Al–CH₃, with zero-point terms added, r²SCAN+rVV10 was off by 0.27 eV on average (31% of their mean size), and too low in 2. On the same structures the error was 0.26 eV (30%) in HSE06-D3(BJ), 0.28 eV (33%) in rev-vdW-DF2, 0.48 eV (56%) in RPBE. Of 5 differences over 0.3 eV between those cases, r²SCAN+rVV10 had the right sign in 3, and was off by 0.45 eV (55%) on average. One reference was measured in supercritical CO₂, and one is our slope through two measured rates. No barrier of a metal precursor, or on a nitride, was checked. As a rough test of energies, one molecule's ligand exchanges in r²SCAN+rVV10 released this share of a whole cycle's measured heat, which includes the film's condensation: 72% for Al₂O₃. These checks, and any counts of repeated searches, are from calculations in our DFT code, another code. On our DFT code's structures for 81 cases, VASP's barriers and energies differed from that code's by a mean 0.016 eV in r²SCAN+rVV10 (1.4% of their mean size), by 0.009 eV or less in HSE06-D3(BJ) and RPBE (under 1%), and by 0.031 eV in rev-vdW-DF2 (3%). In the 38 quickest of 64 cases that were repeated whole, r²SCAN+rVV10's values differed by a median 0.013 eV (1%). But three of those searches ended with another path or site, and had values up to fourfold, or 1.5 eV, apart. RPBE has no dispersion term, so can put a state that dispersion binds, as it does a large adsorbed molecule, far too high. The methods' agreement is therefore also counted without it."}, {"for": ["SiMe₃(NMe₂)"], "about": "Plane-wave PAW DFT on slabs in VASP 6.6.1, with no zero-point terms. A learned potential proposed the structures, r²SCAN+rVV10 converged them, and any other method is a single point on those. This sort of step missed our check against measurements. Against 4 measured apparent activation energies, of silanes with silica's OH and of water with Al–CH₃, with zero-point terms added, r²SCAN+rVV10 was off by 0.27 eV on average (31% of their mean size), and too low in 2. On the same structures the error was 0.26 eV (30%) in HSE06-D3(BJ), 0.28 eV (33%) in rev-vdW-DF2, 0.48 eV (56%) in RPBE. Of 5 differences over 0.3 eV between those cases, r²SCAN+rVV10 had the right sign in 3, and was off by 0.45 eV (55%) on average. One reference was measured in supercritical CO₂, and one is our slope through two measured rates. No barrier of a metal precursor, or on a nitride, was checked. As a rough test of energies, one molecule's ligand exchanges in r²SCAN+rVV10 released this share of a whole cycle's measured heat, which includes the film's condensation: 72% for Al₂O₃. These checks, and any counts of repeated searches, are from calculations in our DFT code, another code. On our DFT code's structures for 81 cases, VASP's barriers and energies differed from that code's by a mean 0.016 eV in r²SCAN+rVV10 (1.4% of their mean size), by 0.009 eV or less in HSE06-D3(BJ) and RPBE (under 1%), and by 0.031 eV in rev-vdW-DF2 (3%). In the 38 quickest of 64 cases that were repeated whole, r²SCAN+rVV10's values differed by a median 0.013 eV (1%). But three of those searches ended with another path or site, and had values up to fourfold, or 1.5 eV, apart. RPBE has no dispersion term, so can put a state that dispersion binds, as it does a large adsorbed molecule, far too high. The methods' agreement is therefore also counted without it. A value “on a cluster” is a hybrid's on the slab, corrected to the named method on a cluster that is cut from it, and so isn't independent of that hybrid's."}], "members": [{"member": "SiH(NMe₂)₃", "note": "Its own record lists a doubt. It counts from a metastable hydroxide, unlike some other steps on grafted hydroxides, so a difference from those can be that of their forms.", "r²SCAN+rVV10": -1.1, "HSE06-D3(BJ)": -1.12, "rev-vdW-DF2": -1.07, "RPBE": 0.15}, {"member": "SiMe₃(NMe₂)", "note": "Its own record lists a doubt. In its adsorbed state a bond of the surface's own has already changed. Its path starts with one bond already parted, for which no saddle was located. It counts from a metastable hydroxide, unlike some other steps on grafted hydroxides, so a difference from those can be that of their forms. In such a lowest product the bridging O usually keeps an H, and the graft can gain a further bond to the surface, which the value includes.", "r²SCAN+rVV10": -1.27, "HSE06-D3(BJ)": -1.28, "rev-vdW-DF2": -1.15, "RPBE": -0.15, "ωB97M-V on a cluster": -1.31}], "agreement": {"margin": 0.03, "all methods but RPBE and ωB97M-V on a cluster": {"on_each_member's_sign": {"agree": 2, "disagree": 0}, "on_each_pair's_order": {"agree": 1, "disagree": 0}}, "all methods": {"on_each_member's_sign": {"agree": 1, "disagree": 1}, "on_each_pair's_order": {"agree": 1, "disagree": 0}}, "HSE06-D3(BJ) against r²SCAN+rVV10": {"on_each_member's_sign": {"agree": 2, "disagree": 0}, "on_each_pair's_order": {"agree": 1, "disagree": 0}, "mean_difference": -0.015, "mean_absolute_difference_as_percent_of_the_mean_size": 1.3, "mean_absolute_difference_in_changes_between_members_as_percent_of_their_mean_size": 5.9}, "rev-vdW-DF2 against r²SCAN+rVV10": {"on_each_member's_sign": {"agree": 2, "disagree": 0}, "on_each_pair's_order": {"agree": 1, "disagree": 0}, "mean_difference": 0.075, "mean_absolute_difference_as_percent_of_the_mean_size": 6.3, "mean_absolute_difference_in_changes_between_members_as_percent_of_their_mean_size": 52.9}, "RPBE against r²SCAN+rVV10": {"on_each_member's_sign": {"agree": 1, "disagree": 1}, "on_each_pair's_order": {"agree": 1, "disagree": 0}, "mean_difference": 1.19, "mean_absolute_difference_as_percent_of_the_mean_size": 100.0, "mean_absolute_difference_in_changes_between_members_as_percent_of_their_mean_size": 76.5}}}, {"quantity": "the reaction energy, in eV", "methods_and_checks": [{"for": ["SiH(NMe₂)₃"], "about": "Plane-wave PAW DFT on slabs in VASP 6.6.1, with no zero-point terms. A learned potential proposed the structures, r²SCAN+rVV10 converged them, and any other method is a single point on those. This sort of step missed our check against measurements. Against 4 measured apparent activation energies, of silanes with silica's OH and of water with Al–CH₃, with zero-point terms added, r²SCAN+rVV10 was off by 0.27 eV on average (31% of their mean size), and too low in 2. On the same structures the error was 0.26 eV (30%) in HSE06-D3(BJ), 0.28 eV (33%) in rev-vdW-DF2, 0.48 eV (56%) in RPBE. Of 5 differences over 0.3 eV between those cases, r²SCAN+rVV10 had the right sign in 3, and was off by 0.45 eV (55%) on average. One reference was measured in supercritical CO₂, and one is our slope through two measured rates. No barrier of a metal precursor, or on a nitride, was checked. As a rough test of energies, one molecule's ligand exchanges in r²SCAN+rVV10 released this share of a whole cycle's measured heat, which includes the film's condensation: 72% for Al₂O₃. These checks, and any counts of repeated searches, are from calculations in our DFT code, another code. On our DFT code's structures for 81 cases, VASP's barriers and energies differed from that code's by a mean 0.016 eV in r²SCAN+rVV10 (1.4% of their mean size), by 0.009 eV or less in HSE06-D3(BJ) and RPBE (under 1%), and by 0.031 eV in rev-vdW-DF2 (3%). In the 38 quickest of 64 cases that were repeated whole, r²SCAN+rVV10's values differed by a median 0.013 eV (1%). But three of those searches ended with another path or site, and had values up to fourfold, or 1.5 eV, apart. RPBE has no dispersion term, so can put a state that dispersion binds, as it does a large adsorbed molecule, far too high. The methods' agreement is therefore also counted without it."}, {"for": ["SiMe₃(NMe₂)"], "about": "Plane-wave PAW DFT on slabs in VASP 6.6.1, with no zero-point terms. A learned potential proposed the structures, r²SCAN+rVV10 converged them, and any other method is a single point on those. This sort of step missed our check against measurements. Against 4 measured apparent activation energies, of silanes with silica's OH and of water with Al–CH₃, with zero-point terms added, r²SCAN+rVV10 was off by 0.27 eV on average (31% of their mean size), and too low in 2. On the same structures the error was 0.26 eV (30%) in HSE06-D3(BJ), 0.28 eV (33%) in rev-vdW-DF2, 0.48 eV (56%) in RPBE. Of 5 differences over 0.3 eV between those cases, r²SCAN+rVV10 had the right sign in 3, and was off by 0.45 eV (55%) on average. One reference was measured in supercritical CO₂, and one is our slope through two measured rates. No barrier of a metal precursor, or on a nitride, was checked. As a rough test of energies, one molecule's ligand exchanges in r²SCAN+rVV10 released this share of a whole cycle's measured heat, which includes the film's condensation: 72% for Al₂O₃. These checks, and any counts of repeated searches, are from calculations in our DFT code, another code. On our DFT code's structures for 81 cases, VASP's barriers and energies differed from that code's by a mean 0.016 eV in r²SCAN+rVV10 (1.4% of their mean size), by 0.009 eV or less in HSE06-D3(BJ) and RPBE (under 1%), and by 0.031 eV in rev-vdW-DF2 (3%). In the 38 quickest of 64 cases that were repeated whole, r²SCAN+rVV10's values differed by a median 0.013 eV (1%). But three of those searches ended with another path or site, and had values up to fourfold, or 1.5 eV, apart. RPBE has no dispersion term, so can put a state that dispersion binds, as it does a large adsorbed molecule, far too high. The methods' agreement is therefore also counted without it. A value “on a cluster” is a hybrid's on the slab, corrected to the named method on a cluster that is cut from it, and so isn't independent of that hybrid's."}], "members": [{"member": "SiH(NMe₂)₃", "note": "Its own record lists a doubt. It counts from a metastable hydroxide, unlike some other steps on grafted hydroxides, so a difference from those can be that of their forms.", "r²SCAN+rVV10": -1.49, "HSE06-D3(BJ)": -1.48, "rev-vdW-DF2": -1.42, "RPBE": -0.7}, {"member": "SiMe₃(NMe₂)", "note": "Its own record lists a doubt. It counts from a metastable hydroxide, unlike some other steps on grafted hydroxides, so a difference from those can be that of their forms. In such a lowest product the bridging O usually keeps an H, and the graft can gain a further bond to the surface, which the value includes.", "r²SCAN+rVV10": -1.33, "HSE06-D3(BJ)": -1.37, "rev-vdW-DF2": -1.27, "RPBE": -0.92}], "agreement": {"margin": 0.03, "all methods but RPBE": {"on_each_member's_sign": {"agree": 2, "disagree": 0}, "on_each_pair's_order": {"agree": 1, "disagree": 0}}, "all methods": {"on_each_member's_sign": {"agree": 2, "disagree": 0}, "on_each_pair's_order": {"agree": 0, "disagree": 1}}, "HSE06-D3(BJ) against r²SCAN+rVV10": {"on_each_member's_sign": {"agree": 2, "disagree": 0}, "on_each_pair's_order": {"agree": 1, "disagree": 0}, "mean_difference": -0.015, "mean_absolute_difference_as_percent_of_the_mean_size": 1.8, "mean_absolute_difference_in_changes_between_members_as_percent_of_their_mean_size": 31.3}, "rev-vdW-DF2 against r²SCAN+rVV10": {"on_each_member's_sign": {"agree": 2, "disagree": 0}, "on_each_pair's_order": {"agree": 1, "disagree": 0}, "mean_difference": 0.065, "mean_absolute_difference_as_percent_of_the_mean_size": 4.6, "mean_absolute_difference_in_changes_between_members_as_percent_of_their_mean_size": 6.3}, "RPBE against r²SCAN+rVV10": {"on_each_member's_sign": {"agree": 2, "disagree": 0}, "on_each_pair's_order": {"agree": 0, "disagree": 1}, "mean_difference": 0.6, "mean_absolute_difference_as_percent_of_the_mean_size": 42.6, "mean_absolute_difference_in_changes_between_members_as_percent_of_their_mean_size": 237.5}}}]}